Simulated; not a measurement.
{"formula": "MgMn2O4", "space_group": "Cc", "property": "altermagnetism and spin splitting", "method": {"name": "r²SCAN+U (U = 1.7 eV on Mn)", "program": "dft", "known_error": "Its classing of a given order agreed with a second analysis for all 137 antiferromagnets in our tests, so it is as sure as the calculated order and structure."}, "notes": ["The remaining notes are on the crystal's structure and ground state.", "In our tests on oxides, the gap in r²SCAN with a U missed measured ones by 0.5 eV on average, and was about as often too wide as too narrow.", "r²SCAN+U can choose the wrong magnetic order, or give one to a crystal that really has none."], "structure": {"cell": {"a": 10.319, "b": 5.973, "c": 10.408, "beta": 110.48}, "sites": [["Mg", "4a", 0, 0.2437, 0], ["Mg", "4a", 0.0737, 0.2493, 0.6878], ["Mn", "4a", 0.1493, 0.2563, 0.3767], ["Mn", "4a", 0.3249, 0.0013, 0.1879], ["Mn", "4a", 0.3253, 0.2427, 0.9384], ["Mn", "4a", 0.3253, 0.4995, 0.6881], ["O", "4a", 0.2027, 0.2169, 0.0731], ["O", "4a", 0.2153, 0.2472, 0.5858], ["O", "4a", 0.2167, 0.0208, 0.8057], ["O", "4a", 0.2195, 0.4669, 0.8098], ["O", "4a", 0.4306, 0.472, 0.0651], ["O", "4a", 0.4335, 0.018, 0.0691], ["O", "4a", 0.4348, 0.2488, 0.2933], ["O", "4a", 0.4442, 0.2153, 0.8022]], "relaxed_in": "r²SCAN+U (U = 1.7 eV on Mn)", "starting_structure": "a calculated one from the Alexandria database"}, "values": {"is_altermagnet": false, "largest_spin_moment_within_a_sphere_μB": 3.94, "best_other_order_less_best_altermagnet_meV_per_magnetic_atom": -16}, "ground_state": {"method": "r²SCAN+U", "program": "dft", "energy_above_hull_meV_per_atom": 18, "magnetic_order": "antiferromagnetic"}, "notes_on_the_results": {"notes": ["In the calculated order, spins are parallel out to 3.46 Å, and opposed in all of the Mn1–Mn2 pairs at 3.55 Å and in all of the Mn1–Mn4 pairs at 3.57 Å. An element's sites are numbered as they come in the structure. The real crystal's pattern can be another.", "It isn't an altermagnet, since a translation takes one spin's atoms to the other's, which makes the two spins' bands the same at every k-point. Of the orders that were searched, the best altermagnet lies 16 meV per Mn higher. That compares the best order of each sort on the structure and k-points of the search's rougher runs, and so leaves out what each gains by relaxing.", "The remaining notes are on the crystal's structure and ground state.", "The crystal lies 18 meV per atom above another structure of this formula, a measured one (COD 1528844) in space group I4_1/amd."]}}